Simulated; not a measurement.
{"formula": "V2Ni5Pt2", "space_group": "P-1", "property": "electric field gradients and quadrupole couplings", "method": {"name": "r²SCAN", "program": "our DFT code", "known_error": "These runs use our DFT code's usual PAW data, as the ground state did."}, "notes": ["The gradients are for atoms at rest. Vzz is the tensor's principal value of largest size. A coupling is the size of eQVzz/h, for the isotope's tabulated quadrupole moment Q (Stone, IAEA, INDC(NDS)-0833, 2021). A site's number counts its element's sites in the structure's order.", "Spin–orbit coupling is left out, which can move the gradients at and beside Pt. In our tests it moved some heavy elements' by next to nothing, and Bi's in Bi₂Se₃ by over half.", "We haven't compared a gradient at Pt with measurement, so the known error doesn't cover it.", "The gradients are those of the magnetic state, whose order, uneven filling of the orbitals or slight distortion can give a site a gradient or an asymmetry that the structure's symmetry forbids. Where it makes a site's atoms differ, the largest is given. An NQR line leaves out the hyperfine field of that order, which would split it."], "caution": "Some of these results are doubtful; see the notes after them.", "structure": {"cell": {"a": 4.414, "b": 4.486, "c": 5.782, "alpha": 83.41, "beta": 75.09, "gamma": 80.06}, "sites": [["V", "2i", 0.4331, 0.8817, 0.2345], ["Ni", "1a", 0, 0, 0], ["Ni", "2i", 0.0995, 0.226, 0.5639], ["Ni", "2i", 0.225, 0.4323, 0.106], ["Pt", "2i", 0.3298, 0.6791, 0.6758]], "relaxed_in": "r²SCAN", "starting_structure": "a calculated one from the Alexandria database"}, "values": {"sites": {"V": {"Vzz_1e21_V_per_m2": 1.4, "asymmetry": 0.78, "isotope": "51V", "quadrupole_coupling_size_MHz": 1.76, "highest_NQR_line_MHz": 0.353}, "Ni1": {"Vzz_1e21_V_per_m2": -4.57, "asymmetry": 0.27, "isotope": "61Ni", "quadrupole_coupling_size_MHz": 17.9, "highest_NQR_line_MHz": 9.06}, "Ni2": {"Vzz_1e21_V_per_m2": 2.31, "asymmetry": 0.99, "isotope": "61Ni", "quadrupole_coupling_size_MHz": 9.06, "highest_NQR_line_MHz": 5.21}, "Ni3": {"Vzz_1e21_V_per_m2": 1.63, "asymmetry": 0.26, "isotope": "61Ni", "quadrupole_coupling_size_MHz": 6.37, "highest_NQR_line_MHz": 3.22}, "Pt": {"Vzz_1e21_V_per_m2": 5.55, "asymmetry": 0.76, "Vzz_axis": "at 79° to its shortest bond (to Ni)"}}}, "ground_state": {"method": "r²SCAN", "program": "our DFT code", "energy_above_hull_meV_per_atom": 93, "magnetic_order": "antiferromagnetic", "kind_of_order_is_decided_in_this_method": false}, "notes_on_the_results": {"notes": ["By Löwdin's projections in our DFT code, Pt's d orbitals hold 8.93 electrons, and dxy + dx²−y² − (dxz + dyz)/2 − dz² is +0.01, with z along the axis of Vzz. These counts move charge from anions to cations, so they compare only between sites with like neighbours, and to about 0.03 electron. A positive imbalance makes Vzz more positive, but uneven p orbitals, which aren't counted, often outweigh it.", "The gradient at Pt is what is left of large parts that cancel.", "The gradient at Ni1, Ni2 and Ni3 is less sure than the known error says. In our repeats of gradients over 0.3 × 10²¹ V/m² that passed our other checks, our DFT code's and VASP's sizes differed by over a quarter at 17 of 48 sites of Ni, against 4% of the sites of most other elements.", "At V, Ni1, Ni2 and Ni3, a coarser mesh of k-points may change the gradient by up to a quarter, or by 0.04 × 10²¹ V/m² where it is small.", "Where the asymmetry is near 1, Vzz's sign and axis say little.", "The remaining notes are on the crystal's structure and ground state.", "The magnetic order is undecided, since the lowest states are too close to rank with confidence. DFT often gives a metal weak moments that the real one lacks, so this one's may not be real."]}, "run_times": {"this_property": ["Our DFT code, r²SCAN single point with electric field gradients (18 atoms, 1,008 k-points, spin-polarised): 3.2 min on 60 vCPUs (Intel Xeon).", "Our DFT code, r²SCAN single point with electric field gradients on a coarser k-mesh as a check (18 atoms, 432 k-points, spin-polarised): 3.5 min on 16 vCPUs (Intel Xeon).", "Our DFT code, r²SCAN single point (18 atoms, 440 k-points, spin-polarised): 4.6 min on 16 vCPUs (AMD EPYC).", "Together these used 5.3 vCPU-hours."]}}